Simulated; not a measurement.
{"formula": "MgRhPdAl", "space_group": "F-43m", "property": "orbital make-up of the electronic states", "method": {"name": "r²SCAN, with Löwdin's projections of the states", "program": "our DFT code", "known_error": "In our tests on 61 crystals, our DFT code and VASP agreed within 0.05 eV on a centre and 1 point on a share nine times in ten, but another choice of orbitals often changes a share by 10 to 60% of itself, and typically moves a centre by 0.1 eV, or by 0.3 for an early metal's d and 0.7 for a metal's p."}, "notes": ["Our DFT code projects the states on free atoms' orbitals, made orthogonal by Löwdin's method, and our own script averages over energy, so counts and shares are approximate.", "A shell's centre is the mean energy of the middle 80% of its filled states, over all its element's atoms, and its marks are the means around their 10% and 90% points. Its count includes its share of the bonds, so a formally empty shell has one too.", "Energies are from the Fermi level, and states are counted down to −12 eV, or −17 for Al 3p. A shell may have gaps between its marks, so its centre is a mean and needn't be a level. Weight in a distant band can pull a mark far out, and the centre too.", "Densities of states are of both spins, and are converged to about 5%, except beside narrow peaks and in dips. Those at the Fermi level are averaged over about 0.1 eV, so beside a steep edge they take in its tail.", "The rest of the states lies in shells that aren't named, such as most elements' outer s, or in no orbital, as between the atoms. Most metals' empty p shells aren't projected on, so their neighbours' counts and shares take in part of that weight."], "structure": {"cell": {"a": 6.103}, "sites": [["Mg", "4a", 0, 0, 0], ["Rh", "4c", 0.25, 0.25, 0.25], ["Pd", "4d", 0.75, 0.75, 0.75], ["Al", "4b", 0.5, 0.5, 0.5]], "relaxed_in": "r²SCAN", "starting_structure": "a calculated one from the Alexandria database"}, "values": {"filled_shells": {"Rh 4d": {"electrons_per_atom": 8.7, "centre_eV": -2.83, "lower_mark_eV": -4.9, "upper_mark_eV": -1.6}, "Pd 4d": {"electrons_per_atom": 9.4, "centre_eV": -4.08, "lower_mark_eV": -5.5, "upper_mark_eV": -2.4}, "Al 3p": {"electrons_per_atom": 2.4, "centre_eV": -3.93, "lower_mark_eV": -6.3, "upper_mark_eV": -1.0}}, "states_at_the_fermi_level_per_eV_per_atom": 0.39, "mean_states_per_eV_per_atom_in_ranges_from_the_fermi_level": {"−1.5 to 0 eV": 0.25, "−0.3 to 0 eV": 0.27, "0 to 0.3 eV": 0.49, "0 to 1.5 eV": 0.37}, "shares_at_the_fermi_level_percent": {"Rh 4d": 34, "Al 3p": 28, "Pd 4d": 19, "the rest": 20}, "states_at_the_fermi_level_per_eV_per_atom_of_its_element": {"Rh 4d": 0.52, "Pd 4d": 0.29, "Al 3p": 0.43}}, "ground_state": {"method": "r²SCAN", "program": "our DFT code", "energy_above_hull_meV_per_atom": 78, "magnetic_order": "none"}, "notes_on_the_results": {"notes": ["Within 1.5 eV of the Fermi level the density of states, per eV and atom and averaged over about 0.1 eV, is highest (0.50) at +0.20 eV. Within 1.5 eV of the Fermi level it is lowest (0.14) at −0.65 eV."]}, "run_times": {"this_property": ["Our DFT code, r²SCAN single point with density of states (4 atoms, 10×10×10 k-mesh, 19×19×19 k-mesh for the density of states): 15 s on 4 vCPUs (AMD EPYC)."]}}